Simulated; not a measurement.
{"formula": "Li2FeP2O7", "space_group": "C2/c", "property": "effective masses", "method": {"name": "r²SCAN+U without spin–orbit coupling or phonons, as the bare bands' conductivity masses, averaged over each edge's carriers at 300 K", "program": "The DFT code and BoltzTraP2 26.3.1"}, "notes": ["A carrier's mass is the harmonic mean over directions.", "The distance to the next band is the least at one k-point, among the states within 0.1 eV of the edge.", "The moments are held in their order, which a real crystal may have lost at 300 K. Another order, even of nearly the same energy, can halve or double a heavy mass.", "Values are capped at 50 mₑ. A heavier mass is only rough, and the interpolation's noise can make it far too light.", "These masses can depend strongly on the U, and with the same U two codes differed by a quarter in one of our tests. Real carriers in such a crystal may hop as small polarons, which are left out.", "Coordinates of k are in the reciprocal axes of the conventional cell.", "The remaining notes are on the crystal's structure and ground state.", "In our tests on oxides, the gap in r²SCAN with a U missed measured ones by 0.5 eV on average, and was about as often too wide as too narrow.", "r²SCAN+U can choose the wrong magnetic order, or give one to a crystal that really has none."], "caution": "Some of these results are doubtful; see the notes after them.", "structure": {"cell": {"a": 15.365, "b": 4.978, "c": 8.818, "beta": 115.25}, "sites": [["Li", "8f", 0.1902, 0.145, 0.052], ["Fe", "4a", 0, 0, 0], ["P", "8f", 0.1032, 0.3653, 0.3155], ["O", "4e", 0, 0.5179, 0.25], ["O", "8f", 0.1016, 0.1522, 0.4393], ["O", "8f", 0.1059, 0.233, 0.1608], ["O", "8f", 0.1783, 0.4228, 0.8912]], "relaxed_in": "r²SCAN+U (U = 2.5 eV on Fe)", "starting_structure": "a calculated one from the Materials Project"}, "values": {"electron_mass_mₑ": "over 50", "electron_masses_by_direction_mₑ": {"at 10° from a": "over 50", "at 10° from the normal to the ab plane": "over 50", "along b": "over 50"}, "electron_density_of_states_mass_mₑ": 35, "effective_density_of_conduction_states_at_300_K_per_cm3": 5.1e+21, "conduction_bottom_at": "zone-boundary point k = (1, 0, 0)", "distance_to_the_next_conduction_band_of_its_spin_eV": 0.75, "hole_mass_mₑ": "over 50", "hole_masses_by_direction_mₑ": {"along b": "over 50", "at 7° from c": "over 50", "at 7° from the normal to the bc plane": "over 50"}, "hole_density_of_states_mass_mₑ": 27, "effective_density_of_valence_states_at_300_K_per_cm3": 3.5e+21, "valence_top_at": "zone-boundary point k = (0.5, 0.5, 0)", "distance_to_the_next_valence_band_of_its_spin_eV": 0.61}, "ground_state": {"method": "r²SCAN+U", "program": "dft", "energy_above_hull_meV_per_atom": 21, "magnetic_order": "antiferromagnetic"}, "notes_on_the_results": {"notes": ["The conduction band comes within 0.02 eV of its bottom at the zone-boundary point k = (0.5, 0.5, −0.5) too.", "Electrons, whose edge lies at the zone-boundary point k = (1, 0, 0): 520 mₑ at 10° from a, 1900 at 10° from the normal to the ab plane and 2200 along b, with a harmonic mean of 1000. Their band comes within 0.02 eV of that edge at the zone-boundary point k = (0.5, 0.5, −0.5), where the gap counts as direct. Their density-of-states mass, with all bands and valleys, is 34.6 mₑ. At the edge's own wavevector, the next band of its spin lies 0.79 eV higher. Among the states within 0.1 eV of the edge, that vertical distance falls to about 0.75 eV.", "The valence band comes within 0.02 eV of its top at the zone-boundary point k = (0.5, 0.5, −0.5) too.", "Holes, whose edge lies at the zone-boundary point k = (0.5, 0.5, 0): 53 mₑ along b, 1100 at 7° from c and 6300 at 7° from the normal to the bc plane, with a harmonic mean of 150. Their band comes within 0.02 eV of that edge at the zone-boundary point k = (0.5, 0.5, −0.5), where the gap counts as direct. Their density-of-states mass, with all bands and valleys, is 26.8 mₑ. At the edge's own wavevector, the next band of its spin lies 0.67 eV lower. Among the states within 0.1 eV of the edge, that vertical distance falls to about 0.61 eV.", "The remaining notes are on the crystal's structure and ground state.", "Another structure of this formula, one from the Materials Project in space group P2_1/c, lies 21 meV per atom below the crystal."], "on_the_method": {"known_error": "We have no test on magnets or on bands as narrow as its electrons' and holes', whose masses depend strongly on the functional and the U, and whose real carriers often hop as small polarons."}}, "run_times": {"this_property": ["r²SCAN+U single point with band energies, 5 runs (24 atoms, 144 k-points, spin-polarised): from 18 s (bands at 40 k-points) to 2.7 min (bands at 320 k-points) on 16 vCPUs, summing to 6.8 min.", "BoltzTraP2, band interpolation and Boltzmann transport (24 atoms, 4 bands, 101 irreducible k-points): 4 s on 4 vCPUs (AMD EPYC).", "Together these used 1.8 vCPU-hours."]}}